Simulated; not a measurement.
{"formula": "ThNi2Si2", "space_group": "I4/mmm", "property": "plasma frequency and Fermi velocity", "method": {"name": "r²SCAN", "program": "The DFT code and BoltzTraP2 26.3.1", "known_error": "In our tests on 28 metals, its plasma frequencies missed the measured ones by 13% in the median and were mostly too high, most of all in the magnets Fe and FeSn, at 1.7 and 2.6 times the measured."}, "notes": ["BoltzTraP2 interpolated the bands from 264 irreducible k-points. The sums over the Fermi surface are at 300 K, without spin–orbit coupling. The plasma frequency is Drude's, unscreened. All electrons are taken to have one mean free path λ, which isn't calculated. Correlations that make electrons heavier are left out.", "The remaining notes are on the crystal's structure and ground state.", "A real form can lie above another if it is made at high pressure or temperature. DFT can also misrank two forms, as r²SCAN puts rutile above anatase, and hcp Co above bcc."], "caution": "The crystal's structure or ground state is in some doubt; see the notes after the results.", "structure": {"cell": {"a": 4.074, "c": 9.499}, "sites": [["Th", "2a", 0, 0, 0], ["Ni", "4d", 0, 0.5, 0.25], ["Si", "4e", 0, 0, 0.369]], "relaxed_in": "r²SCAN", "starting_structure": "a measured one from the Crystallography Open Database"}, "values": {"plasma_frequency_eV": 4.8, "rms_fermi_velocity_1e5_m_per_s": 5.29, "resistivity_times_mean_free_path_1e-16_ohm_m2": 11.6, "lowest_plasma_frequency_eV": 4.27, "highest_plasma_frequency_eV": 5.72, "resistivity_times_mean_free_path_along_best_axis_1e-16_ohm_m2": 8.79, "resistivity_times_mean_free_path_along_worst_axis_1e-16_ohm_m2": 13.9}, "ground_state": {"method": "r²SCAN", "program": "dft", "energy_above_hull_meV_per_atom": 14, "magnetic_order": "none"}, "notes_on_the_results": {"notes": ["The plasma frequency is 4.27 eV in the ab plane and 5.72 along c, with a root mean square of 4.80. On their own k-mesh, these sums have 0.50 states per eV and atom at the Fermi level.", "The resistivity times λ is 13.9 × 10⁻¹⁶ Ω m² in the ab plane and 8.79 along c, with a harmonic mean of 11.6.", "The remaining notes are on the crystal's structure and ground state.", "The crystal lies 14 meV per atom above another structure of this formula, one built by analogy with a form of ThPt₂Si₂, in space group P4/nmm."]}, "run_times": {"this_property": ["r²SCAN single point with band energies, 3 runs (5 atoms, 600 k-points): from 10 s (bands at 100 k-points) to 17 s (bands at 320 k-points) on 4 vCPUs (AMD EPYC), summing to 41 s.", "BoltzTraP2, band interpolation and Boltzmann transport, 2 runs (5 atoms, 4 bands): 6 s (100 irreducible k-points) and 6 s (264 irreducible k-points) on 4 vCPUs (Intel Xeon).", "Together these used 3.5 vCPU-minutes."]}}